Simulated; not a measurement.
{"formula": "W2Mo", "space_group": "I4/mmm", "property": "plasma frequency and Fermi velocity", "method": {"name": "r²SCAN", "program": "The DFT code and BoltzTraP2 26.3.1", "known_error": "In our tests on 28 metals, its plasma frequencies missed the measured ones by 13% in the median and were mostly too high, most of all in the magnets Fe and FeSn, at 1.7 and 2.6 times the measured."}, "notes": ["BoltzTraP2 interpolated the bands from 918 irreducible k-points. The sums over the Fermi surface are at 300 K, without spin–orbit coupling. The plasma frequency is Drude's, unscreened. All electrons are taken to have one mean free path λ, which isn't calculated. Correlations that make electrons heavier are left out."], "structure": {"cell": {"a": 3.162, "c": 9.49}, "sites": [["W", "4e", 0, 0, 0.3335], ["Mo", "2a", 0, 0, 0]], "relaxed_in": "r²SCAN", "starting_structure": "a calculated one from the Alexandria database"}, "values": {"plasma_frequency_eV": 7.51, "rms_fermi_velocity_1e5_m_per_s": 8.9, "resistivity_times_mean_free_path_1e-16_ohm_m2": 8.14, "lowest_plasma_frequency_eV": 7.46, "highest_plasma_frequency_eV": 7.63, "resistivity_times_mean_free_path_along_best_axis_1e-16_ohm_m2": 7.67, "resistivity_times_mean_free_path_along_worst_axis_1e-16_ohm_m2": 8.4}, "ground_state": {"method": "r²SCAN", "program": "dft", "energy_above_hull_meV_per_atom": 2, "magnetic_order": "none"}, "notes_on_the_results": {"notes": ["The plasma frequency is 7.46 eV in the ab plane and 7.63 along c, with a root mean square of 7.51. On their own k-mesh, these sums have 0.43 states per eV and atom at the Fermi level.", "The resistivity times λ is 8.40 × 10⁻¹⁶ Ω m² in the ab plane and 7.67 along c, with a harmonic mean of 8.14."]}, "run_times": {"this_property": ["r²SCAN single point with band energies, 5 runs (3 atoms, 972 k-points): from 13 s (bands at 320 k-points) to 20 s (bands at 918 k-points) on 4 vCPUs (Intel Xeon), summing to 78 s.", "BoltzTraP2, band interpolation and Boltzmann transport, 3 runs (3 atoms, 6 bands): from 15 s (161 irreducible k-points) to 22 s (918 irreducible k-points) on 4 vCPUs (AMD EPYC), summing to 53 s.", "Together these used 8.7 vCPU-minutes."]}}